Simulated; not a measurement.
{"material": "amorphous As₃₅Se₆₅", "family": "selector and phase-change alloys", "design": {"base": "As", "second": "Se", "second_percent": 65, "third": null, "third_percent": 0, "fourth": null, "fourth_percent": 0}, "nominal_atomic_percent": {"As": 35.0, "Se": 65.0}, "method": "One cell of this glass, which learned potentials quenched from the melt and DFT then relaxed. One cell's values scatter about the glass's. The melts were cooled under a load, which was chosen to bring six trial glasses near their measured densities. So fast a quench leaves more disorder than a real glass has, and the composition may really crystallise or unmix. VASP then calculated the cells in r²SCAN+rVV10 at one k-point, without spin. A cell counts as relaxed if no force is over 0.15 eV/Å. A learned potential proposes how the ions follow a strain or a field, and directions in which it slides are pinned. That can leave one cell's modulus a fifth too high. The moduli are Voigt's averages, an upper bound. Neighbours are counted within 0.4 Å of the sum of their covalent radii but not across four-membered rings, and their means are over the atoms. The mean bond length averages each kind of bond's median. The formation energy is from the elements' crystals and molecules, whose runs had their own cutoff and k-meshes, with no correction. The electrons' responses are plain r²SCAN's. The spectrum is of independent electrons on a finer mesh, with the empty bands raised by HSE06's shift. Tauc's line is fitted where α is 100,000 to 400,000 per cm. The index is at 1550 nm, from that spectrum alone. The index leaves out the defects' absorption, below the Tauc gap or under 0.25 eV in r²SCAN. A nearly gapless cell's index can be a fifth from the others'.", "check_against_measurements": {"summary": "Against measurements on chalcogenide films and glasses, this method's mean error, and its root-mean-square error in a change, were: density 3% low and 4% (32 cases, and 1 with no value); Young's modulus 14% low and 20% (32 cases); index 7% high and 11% (18 cases); dielectric constant κ 4% high and 24% (8 cases, and 2 with no value); Tauc gap 22% low and 29% (27 cases). Over amorphous materials of all sorts, they were 1% high and 2% for 50 bond lengths, and 1% high and 13% for 53 coordination numbers. Between like materials the Tauc gap did no better than predicting no change. There were too few cases to judge dielectric constant κ. No formation energy or thermal conductivity was compared.", "properties": {"density": {"bar": "met", "least_change_taken_as_resolved": "10%"}, "Young's modulus": {"bar": "missed, with an error in a change of 20%, against a bar of 13% and 44% for predicting no change", "least_change_taken_as_resolved": "22%"}, "refractive index": {"bar": "missed, with an error in a change of 11%, against a bar of 3.5% and 22% for predicting no change", "least_change_taken_as_resolved": "13%"}, "mean bond length": {"bar": "missed, with an error in a change of 2.7% among films, against a bar of 2% and 22% for predicting no change", "least_change_taken_as_resolved": "4%"}, "mean coordination number": {"bar": "missed, with an error in a change of 13% (15% among films), against a bar of 10% and 69% for predicting no change", "least_change_taken_as_resolved": "17%"}}, "failed": {"Tauc gap, between like materials": "an error in a change of 29%, against a bar of 9% and 24% for predicting no change"}}, "atoms_in_the_cell": {"As": 36, "Se": 66}, "density_g_per_cm3": 4.406, "youngs_modulus_gpa": 16.64, "mean_coordination": 2.353, "mean_bond_length_angstrom": 2.425, "formation_energy_ev_per_atom": -0.025, "refractive_index": 2.84, "tauc_gap_ev": 1.637, "bulk_modulus_gpa": 14.457, "shear_modulus_gpa": 6.36, "hse06_gap_between_levels_at_gamma_ev": 0.341, "failures": ["It gave no response to a field. Its gap in r²SCAN is under 0.25 eV, which is too narrow for a finite field."], "structure_from_the_learned_potential": {"cubic_cell_side_angstrom": 14.46, "positions_angstrom": {"As": [[8.732, 3.445, 12.032], [8.977, 4.086, 8.47], [7.378, 14.412, 7.246], [7.685, 2.073, 2.892], [13.979, 1.291, 12.895], [13.558, 5.08, 6.806], [11.364, 7.971, 6.226], [4.767, 8.165, 13.032], [10.096, 13.627, 2.874], [8.163, 11.626, 9.039], [2.323, 5.12, 1.116], [5.485, 8.23, 5.289], [1.196, 12.01, 11.172], [11.494, 8.525, 12.608], [12.849, 8.605, 9.388], [11.846, 4.275, 12.373], [10.684, 6.23, 0.92], [1.847, 11.2, 4.584], [2.103, 8.096, 2.904], [5.131, 11.609, 6.983], [2.194, 8.594, 9.759], [6.328, 6.003, 7.452], [2.644, 5.663, 5.409], [12.226, 14.171, 9.889], [2.626, 14.05, 14.147], [8.852, 9.724, 5.298], [6.74, 8.5, 10.448], [0.713, 2.326, 7.982], [8.277, 10.083, 2.01], [2.744, 5.426, 8.728], [0.305, 12.96, 7.759], [11.557, 10.829, 0.671], [5.327, 8.283, 1.993], [8.102, 0.334, 13.589], [5.118, 2.898, 0.569], [10.755, 13.905, 6.478]], "Se": [[3.279, 12.706, 12.218], [11.216, 3.98, 0.222], [14.287, 11.527, 5.878], [0.372, 8.223, 8.124], [3.888, 14.353, 7.74], [12.511, 7.574, 0.111], [3.236, 7.952, 6.084], [7.541, 2.95, 10.008], [9.202, 7.339, 5.392], [11.978, 14.059, 4.421], [13.678, 4.119, 8.956], [0.236, 13.847, 14.196], [5.286, 2.409, 12.641], [9.001, 1.092, 5.904], [8.269, 6.403, 8.808], [12.071, 6.305, 2.92], [1.163, 9.602, 11.668], [6.203, 0.216, 2.124], [2.165, 0.351, 6.272], [4.365, 5.062, 14.241], [2.131, 6.428, 10.871], [3.777, 2.723, 3.822], [5.178, 10.04, 3.679], [3.004, 12.288, 1.314], [0.632, 4.668, 13.896], [1.461, 2.737, 12.822], [13.17, 7.281, 11.371], [14.402, 0.667, 10.57], [12.886, 11.992, 9.116], [2.536, 2.334, 1.874], [11.931, 4.106, 3.741], [8.567, 10.097, 10.818], [11.439, 13.266, 0.881], [5.781, 12.156, 9.233], [1.787, 7.544, 0.6], [7.006, 7.334, 12.527], [8.901, 13.693, 10.113], [2.135, 11.825, 8.936], [5.059, 5.585, 9.418], [10.598, 10.196, 6.881], [2.806, 3.066, 9.017], [6.762, 12.763, 5.607], [9.461, 13.21, 12.342], [5.283, 9.875, 0.215], [4.464, 5.001, 3.891], [7.681, 7.74, 2.146], [6.254, 9.389, 7.236], [9.944, 5.521, 11.517], [2.138, 13.282, 3.308], [9.81, 1.418, 2.025], [7.393, 3.759, 1.223], [10.268, 10.171, 3.343], [0.863, 6.24, 3.897], [12.153, 0.945, 7.77], [9.355, 10.235, 14.331], [0.434, 3.312, 5.798], [5.975, 0.171, 12.446], [7.443, 3.991, 6.597], [7.552, 13.222, 0.895], [11.426, 6.929, 8.398], [11.322, 4.346, 5.964], [10.795, 2.215, 11.68], [12.466, 10.771, 12.878], [4.852, 9.805, 11.275], [5.549, 1.542, 7.18], [0.545, 9.93, 2.987]]}}, "structure_relaxed_by_dft": {"cubic_cell_side_angstrom": 14.392, "positions_angstrom": {"As": [[8.57, 3.851, 12.014], [9.038, 4.163, 8.304], [7.39, 14.216, 7.129], [7.162, 1.703, 2.862], [13.853, 1.406, 12.714], [13.601, 4.867, 6.603], [11.51, 7.843, 6.099], [4.871, 8.063, 13.01], [10.003, 13.747, 2.823], [8.293, 11.557, 9.03], [2.431, 5.266, 1.069], [5.346, 8.157, 5.227], [1.088, 11.922, 11.094], [11.43, 8.651, 12.551], [12.749, 8.478, 9.254], [11.524, 4.565, 13.006], [10.648, 6.949, 1.444], [1.736, 11.145, 4.769], [2.145, 8.054, 3.034], [5.126, 11.443, 6.965], [2.232, 8.495, 9.805], [6.274, 5.927, 7.41], [2.575, 5.555, 5.607], [12.146, 14.343, 9.826], [2.516, 13.907, 14.088], [8.828, 9.459, 5.258], [6.858, 8.597, 10.393], [0.826, 2.203, 7.948], [8.297, 10.126, 2.109], [2.82, 5.345, 8.83], [0.227, 12.972, 7.714], [11.549, 10.996, 0.669], [5.32, 8.296, 2.033], [8.073, 0.268, 13.452], [4.771, 2.75, 0.205], [10.806, 13.933, 6.317]], "Se": [[3.143, 12.873, 11.995], [10.06, 4.802, 0.546], [14.002, 11.555, 5.886], [0.436, 8.167, 8.136], [3.872, 14.113, 7.657], [12.497, 7.585, 0.056], [3.13, 7.912, 6.12], [7.728, 2.941, 9.952], [9.426, 7.113, 5.135], [11.919, 14.365, 4.211], [13.775, 3.977, 8.82], [0.11, 13.946, 14.095], [5.423, 2.19, 12.153], [8.921, 1.001, 5.709], [8.295, 6.455, 8.625], [12.465, 6.31, 2.976], [1.239, 9.555, 11.715], [5.819, 14.374, 1.662], [2.245, 14.294, 5.983], [4.145, 4.895, 13.713], [2.114, 6.332, 10.947], [4.077, 2.58, 4.016], [5.013, 10.031, 3.714], [2.655, 11.98, 1.12], [0.443, 4.505, 14.227], [1.339, 2.94, 12.7], [13.062, 7.33, 11.338], [0.054, 0.699, 10.461], [12.639, 12.13, 9.069], [2.939, 2.279, 2.043], [12.094, 4.071, 3.511], [8.591, 10.236, 10.976], [11.236, 13.428, 0.736], [5.881, 11.964, 9.191], [1.845, 7.573, 0.655], [7.088, 7.248, 12.365], [8.974, 13.712, 9.982], [2.002, 11.684, 8.881], [5.139, 5.56, 9.483], [10.47, 9.876, 6.964], [2.913, 2.959, 8.991], [6.716, 12.571, 5.514], [9.671, 13.303, 12.195], [5.403, 9.8, 0.193], [4.598, 4.873, 4.347], [7.651, 7.774, 2.333], [6.247, 9.214, 7.168], [10.14, 5.601, 11.294], [2.483, 13.01, 3.342], [9.345, 1.523, 1.911], [6.621, 3.611, 1.428], [10.298, 10.241, 3.41], [1.042, 6.004, 3.81], [12.034, 1.13, 7.668], [9.342, 10.261, 14.339], [0.62, 3.067, 5.673], [6.052, 14.385, 12.095], [7.391, 3.901, 6.556], [7.436, 12.985, 0.7], [11.606, 6.619, 8.206], [11.398, 4.108, 5.747], [10.518, 2.433, 12.462], [12.459, 10.899, 12.82], [4.897, 9.741, 11.279], [5.539, 1.389, 7.163], [0.488, 9.771, 3.178]]}}, "run_times": ["melt and quench on a learned NEP in LAMMPS, and an anneal on PET-MAD-S 1.6, 6 runs (97 to 102 atoms): 726 to 1,406 s each on 4 vCPUs (AMD EPYC, Intel Xeon).", "r²SCAN+rVV10 relaxation in VASP, 6 runs (97 to 102 atoms): 519 to 3,301 s each on 16 vCPUs (AMD EPYC, Intel Xeon).", "r²SCAN response to a field in VASP, with no result, 2 runs: 69 to 143 s each on 16 vCPUs (AMD EPYC).", "r²SCAN+rVV10 elastic constants in VASP, 6 runs (97 to 102 atoms): 604 to 1,241 s each on 16 vCPUs (AMD EPYC, Intel Xeon).", "HSE06 levels in VASP, 4 runs (97 to 102 atoms): 183 to 275 s each on 16 vCPUs (AMD EPYC, Intel Xeon).", "r²SCAN optical spectrum in VASP, 4 runs (97 to 102 atoms): 538 to 1,043 s each on 16 vCPUs (AMD EPYC, Intel Xeon).", "r²SCAN response to a field in VASP, 2 runs (98 atoms): 1,313 to 2,313 s each on 16 vCPUs (AMD EPYC, Intel Xeon).", "r²SCAN+rVV10 force constants in VASP, 2 runs (98 atoms): 422 to 572 s each on 16 vCPUs (AMD EPYC, Intel Xeon)."]}